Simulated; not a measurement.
{"formula": "CdBeS2", "space_group": "I-42d", "property": "point defect", "of": {"defect": "interstitial H"}, "method": {"name": "HSE06 supercell at one k-point, with the atoms held where r²SCAN left them after a search in PBEsol, and corrected for its size", "program": "VASP 6.6.1, with our DFT code for the band gap and the permittivities, and pydefect 0.10.1 for the correction", "known_error": "Hydrogen's levels were 0.09 eV from measured ones on average in eight semiconductors, though in wide gaps it came out deep where a shallow state is also seen."}, "notes": ["Charges from +1 to −1 were calculated, in a supercell of 48 atoms whose images lie 10.0 Å apart. There, at one mean-value k-point, away from Γ, VASP relaxed ten defect structures with PBEsol, and then, with r²SCAN, the best at each charge that the defect held. A relaxation stops, often at its first step in the second functional, once it is predicted to gain under 4 meV more in the first or 8 meV in the second, and that gain is counted. One that runs out of steps may have up to 50 meV left. The size correction (after Kumagai and Oba) uses a static permittivity of 8.9 to 9.0 by axis.", "Only its likeliest places were calculated, so a lower one may have been missed. Only the nearest neighbours are listed, so longer bonds may be left out.", "The remaining notes are on the crystal's structure and ground state.", "The gap in r²SCAN is typically 20 to 30% too narrow, by our tests."], "caution": "Some of these results are doubtful; see the notes after them.", "structure": {"cell": {"a": 5.47, "c": 10.183}, "sites": [["Cd", "4a", 0, 0, 0], ["Be", "4b", 0, 0, 0.5], ["S", "8d", 0.3137, 0.25, 0.125]], "relaxed_in": "r²SCAN", "starting_structure": "a calculated one from the Alexandria database"}, "values": {"host_band_gap_eV": 3.52, "stable_charges": [1, -1], "transition_levels": [{"charges": "+1/-1", "above_valence_band_eV": 2.28, "below_conduction_band_eV": 1.24}]}, "ground_state": {"method": "r²SCAN", "program": "our DFT code", "energy_above_hull_meV_per_atom": 36, "magnetic_order": "none"}, "notes_on_the_results": {"notes": ["VASP then ran HSE06 on four of the defect's structures and on the perfect cell, with the atoms held. Those are the states that were stable in r²SCAN or might become so, and the hybrid hasn't tested any other charge. The valence-band top is the perfect cell's highest level, moved by r²SCAN's step from its k-point to the true top, and the gap of 3.5 eV is HSE06's by our DFT code.", "As the Fermi level rises through the gap, the defect's charge goes from +1 to −1. (+1/−1) lies 2.28 eV above the valence-band top and 1.24 eV below the conduction-band bottom. It takes more than one electron at once (negative U), and there the charge 0 lies 0.72 eV higher.", "Counting from the valence-band top, the study from r²SCAN's energies, in the same gap, has (+1/−1) at 2.23 eV.", "At a charge of +1, it has 1 S at 1.33 Å. At a charge of −1, it has 1 Be at 1.45 Å and 2 Cd at 2.08 to 2.16 Å, and one Be atom has moved 0.9 Å towards it.", "HSE06 often makes so wide a gap too narrow, by a few tenths of an eV or, in the widest, by over 2 eV, so levels may lie further from one edge or both than is given, and one just inside the true gap may be missed."]}, "run_times": {"this_property": ["Our DFT code, r²SCAN single point (8 atoms, 75 k-points): 7 s on 4 vCPUs (Intel Xeon).", "Our DFT code, HSE06 single point (8 atoms, 75 k-points): 28 s on 16 vCPUs (Intel Xeon).", "Our DFT code, r²SCAN single point with band energies (8 atoms, 147 k-points, bands at 4 k-points): 8 s on 4 vCPUs (Intel Xeon).", "Our DFT code, r²SCAN DFPT Γ-point phonons, permittivity and Born charges with their ground state (8 atoms, 5×5×5 k-mesh, further k-points of its own for the field's response): 19 s on 16 vCPUs (AMD EPYC).", "pydefect, finite-size charge corrections, 20 runs: 2 to 4 s each on 4 vCPUs (Intel Xeon), summing to 50 s.", "Its runs, timed or not, include those on the perfect crystal, and the semilocal search for the defect's structures."]}}